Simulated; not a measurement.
{"formula": "TaVCo2", "space_group": "P4/mmm", "property": "orbital make-up of the electronic states", "method": {"name": "r²SCAN, with Löwdin's projections of the states", "program": "our DFT code", "known_error": "In our tests on 61 crystals, our DFT code and VASP agreed within 0.05 eV on a centre and 1 point on a share nine times in ten, but another choice of orbitals often changes a share by 10 to 60% of itself, and typically moves a centre by 0.1 eV, or by 0.3 for an early metal's d and 0.7 for a metal's p."}, "notes": ["Our DFT code projects the states on free atoms' orbitals, made orthogonal by Löwdin's method, and our own script averages over energy, so counts and shares are approximate.", "A shell's centre is the mean energy of the middle 80% of its filled states, over all its element's atoms, and its marks are the means around their 10% and 90% points. Its count includes its share of the bonds, so a formally empty shell has one too.", "Energies are from the Fermi level, and states are counted down to −12 eV, or −17 for Ta 5d and V 3d. A shell may have gaps between its marks, so its centre is a mean and needn't be a level. Weight in a distant band can pull a mark far out, and the centre too.", "Densities of states are of both spins, and are converged to about 5%, except beside narrow peaks and in dips. Those at the Fermi level are averaged over about 0.1 eV, so beside a steep edge they take in its tail.", "The rest of the states lies in shells that aren't named, such as most elements' outer s, or in no orbital, as between the atoms. Most metals' empty p shells aren't projected on, so their neighbours' counts and shares take in part of that weight.", "These states are calculated without spin–orbit coupling, which would split Ta 5d.", "The remaining notes are on the crystal's structure and ground state.", "r²SCAN puts the magnetic metals Cr, Fe and Co too low in energy beside many of their compounds, so one that has been made can seem unstable, most of all where that element is among its competing phases.", "r²SCAN can give a metal moments that are too large, or that the real one lacks, and can choose the wrong order."], "caution": "The crystal's structure or ground state is in some doubt; see the notes after the results.", "structure": {"cell": {"a": 2.988, "c": 5.963}, "sites": [["Ta", "1a", 0, 0, 0], ["V", "1b", 0, 0, 0.5], ["Co", "2h", 0.5, 0.5, 0.2634]], "relaxed_in": "r²SCAN", "starting_structure": "a calculated one from the Alexandria database"}, "values": {"filled_shells": {"Ta 5d": {"electrons_per_atom": 4.2, "centre_eV": -2.83, "lower_mark_eV": -5.0, "upper_mark_eV": -0.6}, "V 3d": {"electrons_per_atom": 3.9, "centre_eV": -1.96, "lower_mark_eV": -4.3, "upper_mark_eV": -0.5}, "Co 3d": {"electrons_per_atom": 7.7, "centre_eV": -2.74, "lower_mark_eV": -4.4, "upper_mark_eV": -1.3}}, "states_at_the_fermi_level_per_eV_per_atom": 0.47, "mean_states_per_eV_per_atom_in_ranges_from_the_fermi_level": {"−1.5 to 0 eV": 0.89, "−0.3 to 0 eV": 0.53, "0 to 0.3 eV": 0.58, "0 to 1.5 eV": 1.1}, "shares_at_the_fermi_level_percent": {"V 3d": 37, "Ta 5d": 30, "Co 3d": 18, "the rest": 16}, "states_at_the_fermi_level_per_eV_per_atom_of_its_element": {"Ta 5d": 0.56, "V 3d": 0.7, "Co 3d": 0.17}}, "ground_state": {"method": "r²SCAN", "program": "our DFT code", "energy_above_hull_meV_per_atom": 31, "magnetic_order": "ferromagnetic"}, "notes_on_the_results": {"notes": ["Within 1.5 eV of the Fermi level the density of states, per eV and atom and averaged over about 0.1 eV, is highest (2.31) at +1.40 eV. Within 1.5 eV of the Fermi level it is lowest (0.47) at +0.05 eV.", "The remaining notes are on the crystal's structure and ground state.", "The crystal lies 31 meV per atom above another structure of this formula, one from our own calculations in space group Fm-3m."]}, "run_times": {"this_property": ["Our DFT code, r²SCAN single point with density of states (4 atoms, 864 k-points, 5,324-point k-mesh for the density of states, spin-polarised): 92 s on 4 vCPUs (Intel Xeon)."]}}